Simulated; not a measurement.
{"formula": "HgZn2Te3", "space_group": "Cc", "property": "surface energy and band edges", "of": {"face": "(1 1 0)", "terminations": ["Te, with Zn at 0.17 Å and Te at 1.04 Å beneath it as cut", "Hg, with Te at 0.27 Å and Hg at 1.10 Å beneath it as cut"]}, "method": {"name": "r²SCAN+rVV10 on a slab, with HSE06 for the band edges that are marked so", "program": "dft", "known_error": "We haven't tested such a face's values against measurement."}, "notes": ["The cut breaks 5.2 Hg–Te (2.81 to 2.82 Å) and 3.5 Zn–Te (2.62 to 2.65 Å) bonds per nm², for the two new faces together.", "The slab's two sides differ, so its energy and stress are their means, and any pair of numbers is in the order of the terminations.", "The slab is bare and stoichiometric. A learned potential (PET-OMat) chose its cut and starting positions, from which r²SCAN+rVV10 relaxed it, with its middle held. A reconstruction may have been missed.", "The remaining notes are on the crystal's structure and ground state.", "Without spin–orbit coupling, a narrow gap in r²SCAN+rVV10 of a compound of Sb, Te, Hg or Tl can be too wide as well as too narrow.", "With spin–orbit coupling a gap in r²SCAN+rVV10 is usually too narrow, so it needn't be nearer the real one than the gap without."], "caution": "Some of these results are doubtful; see the notes after them.", "structure": {"cell": {"a": 7.609, "b": 13.22, "c": 7.603, "beta": 109.23}, "sites": [["Hg", "4a", 0, 0.0868, 0], ["Zn", "4a", 0.0021, 0.2538, 0.5027], ["Zn", "4a", 0.0018, 0.417, 0.0013], ["Te", "4a", 0.1088, 0.418, 0.3689], ["Te", "4a", 0.1344, 0.2604, 0.871], ["Te", "4a", 0.1372, 0.0925, 0.3911]], "relaxed_in": "r²SCAN+rVV10", "starting_structure": "a calculated one from the Alexandria database", "slab": {"atoms": 36, "thickness_A": 18.9, "surface_cell": {"a": 7.6, "b": 7.63, "gamma": 99.5}}}, "values": {"mean_surface_energy_J_per_m2": 0.53, "ionisation_energy_eV": null, "electron_affinity_eV": null, "mean_tensile_surface_stress_averaged_over_directions_N_per_m": 0.1, "outer_atoms_move_out_from_slab_middle_A": [{"Te": 0.14}, {"Hg": -0.9}]}, "ground_state": {"method": "r²SCAN+rVV10", "program": "dft", "energy_above_hull_meV_per_atom": 4, "magnetic_order": "none"}, "notes_on_the_results": {"notes": ["Once relaxed, the slab seems to have an electric field inside, which tilts its levels from one face to the other. So its levels are unreliable, and aren't given as values.", "Relaxing moves Hg atoms by up to 1.1 Å, so the values are of a face that has rearranged, and may no longer end as it was cut.", "The slab has a gap of at most 0.2 eV, because its faces have states of their own or charge passes between them. Moments or a larger reconstruction could widen the gap and lower the energy.", "The values leave out spin–orbit coupling, which takes the crystal's gap from 0.97 to 0.71 eV, and can move both band edges.", "Another cut of this face, which the learned potential puts about as low or lower, wasn't calculated to the end or failed a check."]}, "run_times": {"this_property": ["The learned potential PET-OMat, first guess at the structure, which DFT may not use (12 atoms): 6 s on 4 vCPUs (AMD EPYC).", "The learned potential PET-OMat, screening and relaxations of candidate slabs, 3 runs (at most 128 atoms): from 53 s (1 face) to 5.4 min (14 faces) on 16 vCPUs, summing to 7.6 min.", "r²SCAN+rVV10 relaxation in a fixed cell, 7 runs (cell with vacuum): from 32 s (24 atoms, 9 k-points, 6 steps) to 4.8 min (96 atoms, 4 k-points, 6 steps) on 16 vCPUs (AMD EPYC), summing to 13 min.", "r²SCAN+rVV10 single point, 18 runs: from 16 s (12 atoms, 96 k-points) to 3.6 min (36 atoms, 64 k-points, cell with vacuum) on 16 vCPUs (AMD EPYC), summing to 25 min.", "r²SCAN+rVV10 single point with band energies, 3 runs (cell with vacuum): from 79 s (36 atoms, 16 k-points, bands at 20 k-points) to 8.1 min (96 atoms, 9 k-points, bands at 12 k-points) on 16 vCPUs (AMD EPYC), summing to 13 min.", "r²SCAN+rVV10 single point with band energies, 2 runs (12 atoms, bands at 1 k-point): 18 s (36 k-points) and 24 s (4×4×4 k-mesh) on 4 vCPUs (AMD EPYC).", "HSE06 single point (12 atoms, 36 k-points): 22 s on 16 vCPUs (AMD EPYC).", "HSE06 single point, 2 runs (24 atoms, 9 k-points, cell with vacuum): 11 to 14 min each on 16 vCPUs (AMD EPYC).", "HSE06 single point (60 atoms, 4 k-points, cell with vacuum): 2.9 h on 32 vCPUs (Intel Xeon).", "Together these used 114 vCPU-hours.", "These runs were for 4 cuts of its faces together."]}}